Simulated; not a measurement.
{"material": "amorphous SiO₂/largely crystalline HfO₂ with an oxide layer of 50% Ge and 50% La, at 3.6×10¹⁴ cations/cm²", "family": "thinner and thicker dipole layers between amorphous silica and largely crystalline hafnia", "design": {"dopant": "La", "codopant": "Ge", "share": 50, "cations": 4}, "added_cations_1e14_per_cm2": {"Ge": 1.81, "La": 1.81}, "method": "Learned potentials made this structure. NEP89 quenched the two films, and PET-MAD relaxed them, and then, with every mass set to 25 u, melted the middle of the stack at 5000 K, held it at 3200 K for 4.5 ps, cooled it to 1400 K in 9 ps and then to 100 K, and relaxed it. r²SCAN in our DFT code at 500 eV (PAW, Γ point, dipole correction) then relaxed it for up to 12 steps, towards 0.12 eV/Å. Atoms tagged 0 stayed where the potentials put them, and those tagged 2 moved as one body. The undoped stacks' and crystalline oxides' values were calculated beforehand in our DFT code, with the same PAW files. A threshold shift is the vacuum step of a blank, which is the same stack with a layer of HfO₂, less this stack's. The blank's layer has as many cations as this one. What HSE06 adds to the blank is taken from a blank with eight. No cell was tested for whether bonds still join the silica to the hafnia.", "check_against_measurements": {"summary": "At these doses this method failed its check, on La, Al and Y. With 4 cations their shifts from the blank were 0.165 V off (root mean square), where predicting no shift gives 0.166, and with 12 they were 0.37 V off, against 0.29. From the stack with no layer, which wasn't the check's zero, they were 0.05 and 0.20 V off. At both doses the three came out in the measured order, and differences between them were 0.04 and 0.31 V off, against 0.26 and 0.47 for predicting none. The measured values were interpolated or scaled from other doses. The other elements, and the gap, thickness and energy, are unchecked.", "properties": {}}, "limits": "There is no silicon channel, gate metal or fixed charge, and the layer was put at the interface by hand. The potentials have no explicit long-range electrostatics. PET-MAD's energies favour large dipoles more than r²SCAN's do, so it probably exaggerates differences between layers. The slab's free faces can set its gap. The melt's height is fixed by an assumed volume for each oxide, which the added thickness mostly repeats.", "zero_of_the_shifts": "The blank only adds HfO₂ to HfO₂, which should shift nothing, yet its vacuum step lies 0.21 ± 0.05 V from that of the stack with no layer, for an unknown cause. So the zero of these shifts is unsure by about that much, and those from the blank were mostly more negative than the measured ones.", "cells": 127, "threshold_shift_V": {"mean": -0.225, "standard_error": 0.069}, "added_thickness_angstrom": {"mean": 1.429, "standard_error": 0.024}, "slab_gap_r2SCAN_plus_HSE06_opening_eV": {"mean": 4.948, "standard_error": 0.064}, "energy_per_cation_from_crystalline_oxide_eV": {"mean": -0.119, "standard_error": 0.064}, "single_cells_shifts_V": [-0.01, -0.86, -1.53, -0.01, 0.6, -1.37, 0.21, -0.64, -1.37, -0.88, 1.04, -0.86, -1.3, 0.28, 0.23, 0.1, 0.03, -0.07, 0.0, -0.78, -1.16, 0.18, 0.52, -0.94, 1.27, -1.23, -0.32, -0.13, -1.11, 0.95, -0.58, -0.06, -0.71, 0.53, -0.14, 0.41, 0.54, 0.32, -1.19, -0.09, 0.34, 1.13, -0.86, 1.28, 0.07, -0.6, 0.5, -1.98, 0.72, -0.63, -2.72, 0.86, -0.29, -0.62, 0.04, -0.33, 0.34, -0.19, -0.69, 0.02, -0.27, -2.16, -0.26, 0.5, -0.47, -0.75, -0.96, -0.13, -1.32, 1.28, 0.29, 0.41, 0.95, -0.24, 0.6, 0.14, 0.29, -0.85, -0.42, 0.31, 0.84, 0.66, 0.04, -0.75, 0.03, 0.41, 0.7, -0.36, -1.06, 1.55, -0.26, -0.71, -1.46, -1.03, -0.49, -0.72, 1.36, -1.49, -0.02, -0.35, -1.07, 0.5, 0.02, -0.25, -0.09, -0.3, -0.62, 0.01, -0.51, 0.8, -0.54, -0.88, 0.74, -0.8, -0.52, -0.97, -0.72, -0.65, -0.61, -0.46, -0.25, 0.11, -0.74, -0.99, -1.37, 0.57, 0.89], "report": "Means over 127 cells, each ± its standard error. Learned potentials melted, quenched and relaxed them, and r²SCAN relaxed their middles further.\nLeft out: 1 because the gap was under 0.2 eV.\nThreshold shift from the blank: −0.22 ± 0.07 V. Single cells scatter by 0.78 V, with quartiles of −0.74, −0.25 and +0.32 V.\nThat is a dipole of −0.16 ± 0.05 D for each added cation, counted positive where the hafnia's side is positive.\nFrom the stack with no layer, the shift would be −0.01 ± 0.07 V. At this dose that zero came nearer the measurements, on the three elements that were compared.\nFormal ionic charges on the same atoms, with no electronic screening, would give −0.56 ± 0.30 V from the blank.\nIn 4 of the cells, HSE06 at fixed atoms moves the shift by −0.05 ± 0.02 V. That isn't included.\nNo measured shift was compared for Ge.\nMeasured with La alone, in other stacks: −55 mV for each 10¹⁴/cm² (Suarez-Segovia et al., IEEE Electron Device Letters), and −0.35 V from a cap of unknown dose (Sato et al., VLSI Symposium 2008).\nGe: effective coordination number 4.1, with Ge–O bonds of 1.77 Å. Of its oxygens, 35% also bind Si and 60% Hf. Its depths have a standard deviation of 1.8 Å.\nLa: effective coordination number 4.8, with La–O bonds of 2.39 Å. Of its oxygens, 43% also bind Si and 68% Hf. Its depths have a standard deviation of 1.5 Å.\nAgainst the stack with no layer, Si–O–Si bridges change by −1.1 ± 0.2 a cell, and oxygens on just one Si by +2.5 ± 0.4. Against the blank, whose HfO₂ itself opens about two bridges, they change by +0.4 ± 0.2 and −0.7 ± 0.4.\nThickness added to the stack with no layer: +1.43 ± 0.02 Å. The melt was held 1.39 Å taller, by an assumed 38.3 Å³ for each added cation with its oxygen, so this thickness mostly repeats an input.\nGap of the whole slab: 4.95 ± 0.06 eV, against 5.13 in the blank. It is r²SCAN's mean of 3.94 eV, plus the 1.01 eV that HSE06 adds in 4 of the cells.\nIn r²SCAN the highest filled state lies 95% on O, with 33% in the two unmelted outer layers. In r²SCAN the lowest empty state lies 43% on O, 36% on Hf, 12% on La, 6% on Ge, with 44% in the two unmelted outer layers. A state's shares are as our DFT code divides it among the atoms, and another division would give other shares.\nEnergy to take in a cation from GeO₂ (space group 136, relaxed in r²SCAN in VASP) and La₂O₃ (space group 164, relaxed in r²SCAN in VASP): −0.12 ± 0.06 eV. It includes what the fast quench leaves in the glass.\nThe blank's layer has as many cations as this one. What HSE06 adds to the blank is taken from a blank with eight. No cell was tested for whether bonds still join the silica to the hafnia.\nr²SCAN's root mean square force on the melted atoms was 0.18 eV/Å before it relaxed them. The largest force left in a cell has a median of 0.10 eV/Å, and is at most 2.57.", "run_times": ["melt and quench of 2 cells with the learned potential PET-MAD, 64 runs (155 atoms): 2,180 to 5,433 s each on 4 vCPUs (AMD EPYC, Intel Xeon).", "r²SCAN relaxation in our DFT code, 128 runs (155 atoms): 104 to 811 s each on 16 vCPUs (AMD EPYC, Intel Xeon).", "HSE06 single point in our DFT code, 4 runs (155 atoms): 494 to 588 s each on 16 vCPUs (AMD EPYC)."]}